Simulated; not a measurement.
{"material": "amorphous SiO₂/largely crystalline HfO₂ with an oxide layer of 50% Ge and 50% Sr, at 3.6×10¹⁴ cations/cm²", "family": "thinner and thicker dipole layers between amorphous silica and largely crystalline hafnia", "design": {"dopant": "Sr", "codopant": "Ge", "share": 50, "cations": 4}, "added_cations_1e14_per_cm2": {"Ge": 1.81, "Sr": 1.81}, "method": "Learned potentials made this structure. NEP89 quenched the two films, and PET-MAD relaxed them, and then, with every mass set to 25 u, melted the middle of the stack at 5000 K, held it at 3200 K for 4.5 ps, cooled it to 1400 K in 9 ps and then to 100 K, and relaxed it. r²SCAN at 500 eV (PAW, Γ point, dipole correction) then relaxed it for up to 12 steps, towards 0.12 eV/Å. Atoms tagged 0 stayed where the potentials put them, and those tagged 2 moved as one body. The undoped stacks' and crystalline oxides' values were calculated beforehand in the DFT code, with the same PAW files. A threshold shift is the vacuum step of a blank, which is the same stack with a layer of HfO₂, less this stack's. The blank's layer has as many cations as this one. What HSE06 adds to the blank is taken from a blank with eight. No cell was tested for whether bonds still join the silica to the hafnia.", "check_against_measurements": "At this dose the method failed its check. With La, Al and Y, mean shifts from the blank were 0.165 V off, where predicting no shift gives 0.166, though the three came out in the measured order. From the stack with no layer, which wasn't the check's zero, they were 0.05 V off. The measured values were interpolated or scaled from other doses, and the other elements and quantities are unchecked at this one. No measured shift was compared for Ge. Measured with Sr alone, in other stacks: the most negative of five caps of unknown dose (Kirsch et al., Applied Physics Letters, 2008), whose shifts were 0.25 to 0.6 V in size (Sivasubramani et al., VLSI Symposium 2007).", "limits": "There is no silicon channel, gate metal or fixed charge, and the layer was put at the interface by hand. The potentials have no explicit long-range electrostatics. PET-MAD's energies favour large dipoles more than r²SCAN's do, so it probably exaggerates differences between layers. The slab's free faces can set its gap. The melt's height is fixed by an assumed volume for each oxide, which the added thickness mostly repeats.", "note": "This is one small glass. Its step scatters from glass to glass by 0.6 to 1.2 V, depending on the layer, so only the mean of many is a prediction. A state's shares are as the DFT code divides it among the atoms, and another division would give other shares.", "zero_of_the_shifts": "The blank only adds HfO₂ to HfO₂, which should shift nothing, yet its vacuum step lies 0.21 ± 0.05 V from that of the stack with no layer, for an unknown cause. So the zero of these shifts is unsure by about that much, and those from the blank were mostly more negative than the measured ones.", "threshold_shift_of_all_cells_V": {"mean": -0.44, "standard_error": 0.072, "cells": 128, "mean_from_the_stack_with_no_layer": -0.226}, "r2SCAN": {"vacuum_step_hafnia_less_silica_eV": -2.079, "slab_gap_eV": 3.15, "highest_filled_state_shares": {"O": 0.93, "Si": 0.05, "Hf": 0.0, "Ge": 0.0, "Sr": 0.02}, "lowest_empty_state_shares": {"O": 0.4, "Si": 0.0, "Hf": 0.59, "Ge": 0.0, "Sr": 0.0}, "threshold_shift_V": 1.092, "largest_force_left_eV_per_angstrom": 0.107, "dopants": {"Ge": {"effective_coordination_number": 3.97, "oxygen_bond_angstrom": 1.738, "share_of_its_oxygens_on_Si": 0.38, "share_of_its_oxygens_on_Hf": 0.62}, "Sr": {"effective_coordination_number": 5.05, "oxygen_bond_angstrom": 2.454, "share_of_its_oxygens_on_Si": 0.5, "share_of_its_oxygens_on_Hf": 0.6}}, "Si_O_Si_bridges": 42, "oxygens_on_one_Si": 12, "O_O_bonds": 0}, "structure_from_the_learned_potentials": {"cell_angstrom": [10.5, 10.5, 28.0], "elements": "O O O O O O Si O O O O Si O Si O O O O O O Si Si O O O Si O O Si Si O O Si O O O Si Si O O O Si O Si O Si O O O O O Si Si Si O O Si Si O Si O Si O Si O O O Si O O O Si O O O Hf O O O Hf Hf Hf O O O Hf Hf O O O O O O O O O O O Hf O O Hf O Hf O Hf O O Hf Hf O O Hf O O Hf Hf Hf O O O O O Hf Hf Hf O O O O O O Hf O O O Hf Hf O O Hf Hf O O O O O Ge Sr O O Sr Ge O", "tags": "1000110101101101010001000110101111010011010010111001100011011011001000101211222212112122121222211111122121122121211221122221211112122112111222121111111111", "positions_angstrom": [[0.506, 4.351, 14.007], [0.661, 9.747, 8.281], [6.392, 0.08, 6.016], [7.056, 6.276, 7.906], [8.742, 9.914, 9.849], [6.95, 4.354, 10.124], [3.548, 4.322, 8.528], [2.792, 7.941, 16.395], [1.014, 5.761, 5.658], [2.131, 9.075, 10.828], [6.254, 4.587, 16.055], [2.032, 4.522, 5.957], [2.655, 6.701, 11.857], [7.245, 9.313, 9.866], [0.21, 8.219, 6.163], [8.818, 2.003, 9.557], [8.786, 9.761, 7.006], [3.544, 5.408, 9.708], [6.623, 9.384, 8.43], [3.448, 2.837, 9.175], [7.683, 5.137, 8.837], [2.968, 8.254, 12.029], [4.848, 4.446, 7.559], [6.923, 8.059, 6.081], [3.56, 4.6, 5.305], [10.292, 6.395, 9.718], [6.48, 3.761, 12.713], [0.083, 6.417, 8.07], [1.602, 10.117, 9.644], [8.781, 2.547, 8.03], [7.428, 8.334, 12.521], [2.565, 3.994, 11.739], [2.536, 9.035, 15.183], [2.545, 8.669, 13.584], [0.452, 0.403, 5.903], [7.491, 1.283, 14.651], [10.4, 6.648, 6.46], [6.131, 1.59, 6.584], [0.997, 5.558, 10.296], [0.476, 6.917, 14.543], [1.228, 3.154, 5.508], [9.631, 3.563, 13.644], [7.602, 1.926, 7.143], [0.953, 1.858, 6.469], [2.85, 5.278, 14.437], [5.069, 4.354, 5.952], [8.884, 5.659, 9.769], [7.311, 7.718, 10.141], [8.714, 0.904, 11.905], [2.431, 1.623, 7.079], [10.278, 2.245, 7.523], [9.391, 0.767, 10.448], [5.997, 9.15, 12.284], [3.51, 1.493, 8.271], [5.62, 2.829, 5.632], [5.017, 1.381, 7.737], [8.202, 7.322, 11.439], [7.56, 4.4, 11.69], [8.871, 6.285, 5.973], [2.473, 5.348, 10.971], [0.532, 0.621, 10.417], [7.275, 6.494, 6.314], [7.809, 5.937, 12.144], [1.33, 5.554, 14.755], [2.263, 4.556, 7.569], [8.531, 4.134, 7.899], [6.298, 10.046, 10.95], [10.399, 9.663, 6.836], [6.222, 5.468, 5.56], [3.064, 0.186, 9.08], [1.435, 5.361, 16.44], [7.186, 9.444, 6.895], [0.731, 9.205, 18.439], [4.091, 10.267, 22.682], [6.04, 6.996, 17.096], [9.277, 8.179, 18.554], [9.327, 2.621, 20.681], [7.587, 7.827, 22.637], [7.593, 10.27, 22.685], [5.838, 3.868, 22.265], [5.655, 2.799, 18.508], [7.59, 1.21, 21.16], [6.178, 1.783, 16.855], [7.331, 4.013, 18.561], [4.089, 2.574, 22.632], [7.632, 0.346, 17.397], [4.093, 6.455, 21.159], [9.34, 0.091, 20.871], [0.783, 3.882, 18.782], [4.088, 5.018, 22.69], [0.531, 1.402, 19.07], [2.333, 2.614, 20.68], [0.594, 5.014, 22.695], [9.335, 7.868, 20.679], [5.842, 0.092, 20.868], [6.146, 9.69, 16.729], [7.783, 6.716, 19.03], [9.204, 9.651, 14.029], [0.48, 0.42, 17.292], [7.606, 9.333, 18.826], [9.323, 1.663, 17.098], [5.843, 9.12, 22.257], [5.836, 2.618, 20.677], [2.469, 2.6, 18.538], [7.588, 5.019, 22.694], [9.203, 2.949, 18.63], [9.797, 7.503, 10.939], [0.584, 2.572, 22.635], [9.337, 3.869, 22.269], [9.892, 8.377, 15.293], [5.842, 5.339, 20.875], [4.077, 9.374, 18.591], [7.59, 6.458, 21.165], [1.938, 1.688, 16.872], [9.042, 7.135, 16.751], [2.344, 9.116, 22.258], [0.594, 6.452, 21.162], [5.325, 0.424, 15.255], [9.373, 4.617, 17.374], [2.349, 7.864, 20.673], [7.583, 2.576, 22.638], [4.097, 7.825, 22.63], [9.342, 5.342, 20.882], [2.6, 8.186, 18.524], [4.09, 1.206, 21.157], [7.524, 5.642, 17.248], [0.508, 6.678, 18.879], [9.257, 9.638, 16.889], [7.602, 1.519, 19.057], [0.599, 7.823, 22.629], [4.589, 8.402, 11.935], [2.342, 5.336, 20.872], [9.341, 9.121, 22.262], [3.492, 10.295, 15.397], [4.83, 2.244, 14.567], [0.592, 10.263, 22.688], [6.596, 3.245, 14.621], [5.772, 8.317, 18.509], [4.113, 1.516, 19.087], [2.338, 0.088, 20.869], [0.589, 1.204, 21.162], [2.34, 3.868, 22.265], [4.01, 6.792, 18.958], [5.843, 7.867, 20.673], [10.133, 1.989, 13.885], [9.032, 3.715, 12.12], [3.993, 3.833, 18.038], [8.845, 0.787, 13.62], [4.08, 5.713, 16.446], [5.75, 9.983, 13.614], [8.506, 3.948, 14.704], [2.646, 2.862, 13.631], [0.416, 5.285, 17.816], [1.01, 9.58, 15.602]]}, "structure_after_r2SCAN": {"cell_angstrom": [10.5, 10.5, 28.0], "elements": "O O O O O O Si O O O O Si O Si O O O O O O Si Si O O O Si O O Si Si O O Si O O O Si Si O O O Si O Si O Si O O O O O Si Si Si O O Si Si O Si O Si O Si O O O Si O O O Si O O O Hf O O O Hf Hf Hf O O O Hf Hf O O O O O O O O O O O Hf O O Hf O Hf O Hf O O Hf Hf O O Hf O O Hf Hf Hf O O O O O Hf Hf Hf O O O O O O Hf O O O Hf Hf O O Hf Hf O O O O O Ge Sr O O Sr Ge O", "tags": "1000110101101101010001000110101111010011010010111001100011011011001000101211222212112122121222211111122121122121211221122221211112122112111222121111111111", "positions_angstrom": [[0.591, 4.606, 13.952], [0.661, 9.747, 8.281], [6.392, 0.08, 6.016], [7.056, 6.276, 7.906], [8.784, 9.957, 9.864], [6.951, 4.389, 10.125], [3.548, 4.322, 8.528], [2.931, 8.375, 16.187], [1.014, 5.761, 5.658], [2.133, 9.079, 10.756], [6.361, 4.97, 15.974], [2.032, 4.522, 5.957], [2.728, 6.767, 11.807], [7.286, 9.367, 9.845], [0.21, 8.219, 6.163], [8.811, 2.045, 9.549], [8.786, 9.761, 7.006], [3.557, 5.421, 9.694], [6.623, 9.384, 8.43], [3.448, 2.837, 9.175], [7.683, 5.137, 8.837], [3.042, 8.319, 11.912], [4.848, 4.446, 7.559], [6.923, 8.059, 6.081], [3.56, 4.6, 5.305], [10.298, 6.41, 9.712], [6.621, 3.802, 12.706], [0.083, 6.417, 8.07], [1.597, 10.137, 9.61], [8.781, 2.547, 8.03], [7.465, 8.408, 12.513], [2.555, 4.048, 11.748], [2.64, 9.407, 14.95], [2.645, 8.877, 13.422], [0.452, 0.403, 5.903], [7.622, 1.446, 14.65], [10.4, 6.648, 6.46], [6.131, 1.59, 6.584], [1.017, 5.613, 10.306], [0.608, 7.208, 14.32], [1.228, 3.154, 5.508], [9.747, 3.781, 13.577], [7.602, 1.926, 7.143], [0.953, 1.858, 6.469], [2.976, 5.535, 14.25], [5.069, 4.354, 5.952], [8.89, 5.668, 9.769], [7.33, 7.776, 10.138], [8.719, 1.128, 11.842], [2.431, 1.623, 7.079], [10.278, 2.245, 7.523], [9.419, 0.832, 10.422], [6.053, 9.233, 12.228], [3.51, 1.493, 8.271], [5.62, 2.829, 5.632], [5.017, 1.381, 7.737], [8.223, 7.387, 11.428], [7.634, 4.472, 11.653], [8.871, 6.285, 5.973], [2.496, 5.391, 10.96], [0.552, 0.661, 10.394], [7.275, 6.494, 6.314], [7.807, 6.015, 12.134], [1.464, 5.848, 14.564], [2.263, 4.556, 7.569], [8.531, 4.134, 7.899], [6.362, 10.142, 10.916], [10.399, 9.663, 6.836], [6.222, 5.468, 5.56], [3.064, 0.186, 9.08], [1.618, 5.789, 16.253], [7.186, 9.444, 6.895], [0.893, 9.7, 18.158], [4.268, 10.791, 22.408], [6.223, 7.489, 16.823], [9.438, 8.699, 18.294], [9.504, 3.145, 20.406], [7.764, 8.351, 22.362], [7.77, 10.794, 22.411], [6.015, 4.392, 21.99], [5.814, 3.35, 18.226], [7.767, 1.734, 20.885], [6.34, 2.284, 16.603], [7.518, 4.516, 18.377], [4.265, 3.098, 22.358], [7.799, 0.833, 17.105], [4.27, 6.978, 20.884], [9.517, 0.614, 20.597], [0.939, 4.369, 18.567], [4.264, 5.542, 22.416], [0.729, 1.875, 18.781], [2.51, 3.138, 20.405], [0.77, 5.538, 22.42], [9.512, 8.392, 20.405], [6.019, 0.615, 20.593], [6.229, 10.171, 16.599], [7.93, 7.227, 18.78], [9.307, 9.855, 13.759], [0.637, 0.908, 16.989], [7.784, 9.836, 18.561], [9.5, 2.145, 16.84], [6.02, 9.644, 21.983], [6.013, 3.142, 20.402], [2.628, 3.097, 18.254], [7.765, 5.543, 22.42], [9.374, 3.431, 18.366], [9.81, 7.535, 10.913], [0.76, 3.096, 22.361], [9.514, 4.393, 21.995], [10.074, 8.709, 15.064], [6.019, 5.863, 20.6], [4.214, 9.878, 18.348], [7.767, 6.982, 20.89], [2.088, 2.2, 16.559], [9.209, 7.578, 16.54], [2.521, 9.64, 21.983], [0.771, 6.976, 20.888], [5.409, 0.721, 15.047], [9.536, 5.107, 17.142], [2.526, 8.387, 20.398], [7.76, 3.1, 22.363], [4.274, 8.349, 22.356], [9.518, 5.866, 20.608], [2.76, 8.679, 18.281], [4.267, 1.729, 20.883], [7.676, 6.12, 17.045], [0.677, 7.18, 18.637], [9.415, 10.104, 16.602], [7.777, 2.013, 18.775], [0.775, 8.346, 22.355], [4.664, 8.467, 11.854], [2.518, 5.86, 20.598], [9.518, 9.645, 21.988], [3.53, 10.72, 15.094], [4.954, 2.524, 14.415], [0.768, 10.787, 22.414], [6.713, 3.502, 14.656], [5.928, 8.809, 18.244], [4.288, 2.046, 18.803], [2.515, 0.612, 20.594], [0.766, 1.728, 20.888], [2.516, 4.392, 21.99], [4.203, 7.305, 18.696], [6.02, 8.391, 20.398], [10.234, 2.198, 13.838], [9.156, 3.885, 12.057], [4.124, 4.351, 17.778], [8.936, 1.019, 13.531], [4.245, 6.202, 16.155], [5.81, 10.106, 13.533], [8.621, 4.16, 14.644], [2.706, 3.018, 13.717], [0.574, 5.773, 17.602], [1.131, 9.979, 15.333]]}, "run_times": ["melt and quench of 2 cells with the learned potential PET-MAD, 64 runs (154 atoms): 1,842 to 5,367 s each on 4 vCPUs (AMD EPYC, Intel Xeon).", "r²SCAN relaxation, 128 runs (154 atoms): 109 to 813 s each on 16 vCPUs (AMD EPYC, Intel Xeon).", "HSE06 single point, 4 runs (154 atoms): 447 to 645 s each on 16 vCPUs (AMD EPYC)."]}